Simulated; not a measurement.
{"formula": "NbO(PO4)", "space_group": "P4/n", "property": "electronic permittivity and Born charges", "method": {"name": "HSE06 perturbation theory, with the ions held, on the structure from r²SCAN", "program": "dft", "known_error": "In our tests of HSE06 on 19 crystals without moments, the electronic permittivity was typically 2% from the measured one, and at worst 35% too low."}, "notes": ["The indices and the reflectance, at normal incidence, hold well below the gap and above the vibrations, and the polarisability is by Clausius and Mossotti's relation. A single permittivity is a mean over directions, and the single index and the reflectance follow from the mean electronic permittivity. The principal indices are listed lowest first, and the birefringence is their spread.", "Tensors have x along a and y in the plane of a and b, and a Born tensor is that of the atom at its site's listed position, with a row for each direction of the field. An element's sites are numbered in the structure's order.", "The structure's stability wasn't tested in HSE06.", "The remaining notes are on the crystal's structure and ground state.", "In a wide-gap oxide of Ti, V, Nb, Ta, Mo or W, the gap in r²SCAN is typically 0 to 15% below the measured edge of absorption, by our tests."], "values": {"electronic_permittivity": 3.6, "refractive_index": 1.9, "principal_refractive_indices": [1.892, 1.9, 1.9], "birefringence": 0.008, "reflectance_below_the_gap": 0.096, "electronic_polarisability_Å3_per_formula_unit": 9.37, "electronic_permittivity_tensor": [[3.61, 0, 0], [0, 3.61, 0], [0, 0, 3.58]], "born_charges_e": [{"site": "Nb", "mean": 6.28, "tensor": [[6.29, -0.22, 0], [0.22, 6.29, 0], [0, 0, 6.27]]}, {"site": "P", "mean": 4.87, "tensor": [[5.45, 0.32, 0], [-0.32, 5.45, 0], [0, 0, 3.69]]}, {"site": "O1", "mean": -2.12, "tensor": [[-0.9, 0.02, 0], [-0.02, -0.9, 0], [0, 0, -4.55]]}, {"site": "O2", "mean": -2.26, "tensor": [[-4.14, 0, -1.12], [0.06, -1.28, -0.01], [-0.75, -0.03, -1.35]]}]}, "structure": {"origin_choice": 2, "cell": {"a": 6.419, "c": 4.103}, "sites": [["Nb", "2c", 0.25, 0.25, 0.2813], ["P", "2a", 0.25, 0.75, 0], ["O", "2c", 0.25, 0.25, 0.7098], ["O", "8g", 0.0561, 0.7302, 0.786]], "relaxed_in": "r²SCAN", "starting_structure": "a measured one from the Crystallography Open Database"}, "ground_state": {"method": "r²SCAN", "program": "dft", "energy_above_hull_meV_per_atom": 0, "magnetic_order": "none"}, "run_times": {"this_property": ["HSE06 single point (14 atoms, 16 k-points): 6 s on 16 vCPUs (AMD EPYC).", "HSE06 DFPT permittivity and Born charges with their ground state (14 atoms, 16 k-points, further k-points of its own for the field's response): 28 s on 16 vCPUs (AMD EPYC).", "Together these used 9.1 vCPU-minutes."]}}